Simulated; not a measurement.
{"property": "energy of a planar fault in a random alloy", "host": "InP", "host_structure": "zinc-blende", "alloy": "InP(1−x)As(x) at x = 0.5", "fault": "intrinsic stacking fault on (1 1 1)", "series": ["The intrinsic stacking fault on (1 1 1) in zinc-blende InP(1−x)As(x)"], "definition": "The energy is the excess over the same cell before it slips, for each unit of area. It's the mean over six planes, each slipped in turn in its three directions, with no atoms changing places, and so with no segregation. The alloy is taken as random, in the host's structure, and needn't be stable so.", "method": "r²SCAN, with plane waves and PAW, in a leaning periodic cell of 144 atoms with no vacuum, and one fault in its 21 Å. The cell is a special quasirandom one of our own making, with as many guests in each plane, annealed so that their pairs, and the changes in those on slipping, are near a random alloy's. Its volume and atoms were relaxed. After each slip the atoms and the cell's height relaxed again. The plane waves faded out smoothly about a cutoff of 390 eV, with Gaussian smearing of 0.02 eV, and energies are taken to zero width. It was relaxed on 2×2×1 k-points, and its energy is on 3×3×1. The DFT code's search for lower electronic states ran on each final structure, and included magnetic ones. HSE06 and PBEsol repeated every slip as single points on r²SCAN's structures, at 300 and 300 eV. The structures were scaled by 0.995 for PBEsol, which brings the pure host to that functional's own volume. HSE06 took the coarser mesh, and its energies add r²SCAN's change from that to the finer one. There is no spin–orbit coupling, and no vibration or temperature. r²SCAN took 3 such cells, from different seeds, and the energy is their mean. The other methods took the first alone, and add r²SCAN's change from that to the mean. The details below are the first's.", "known_errors": "The changes from the pure host missed their check against six measured alloys, of Cu, Ag, Ni and Ge. All fell, as measured, but five fell too far, and the median error was 91% (19 mJ/m²). In Cu that can take the energy below zero, where the measured ones stay positive. The one semiconductor was GeSi, whose measured change is within its own error. Real alloys needn't be random. Denser k-meshes moved three metallic alloys' energies by about 2 mJ/m² or less, which is up to a third of a small one. Six pure metals in this short cell were within 3 mJ/m² of their own records, which is 16% for Ag. Dilute cells from different seeds can be alike, and then understate the error.", "fault_energy_mJ_per_m2": {"r2SCAN": 23.4, "HSE06": 20.6, "PBEsol": 23.6}, "agreement": "The methods agree on the sign. They span 3, or 13% of their mean size.", "by_cell_r2SCAN_mJ_per_m2": [23.4, 23.4, 23.5], "by_slip_mJ_per_m2": {"r2SCAN": [22.7, 22.9, 24.0, 23.0, 23.3, 23.5, 23.2, 23.6, 23.0, 23.1, 23.2, 24.4, 23.0, 24.0, 23.6, 23.2, 22.5, 24.7], "HSE06": [19.9, 20.0, 21.2, 20.1, 20.4, 20.7, 20.4, 20.8, 20.2, 20.3, 20.3, 21.6, 20.1, 21.2, 20.8, 20.4, 19.6, 22.0], "PBEsol": [22.9, 23.0, 24.2, 23.1, 23.4, 23.7, 23.4, 23.8, 23.2, 23.2, 23.3, 24.6, 23.1, 24.2, 23.8, 23.4, 22.6, 24.9]}, "standard_deviation_of_single_slips_r2SCAN_mJ_per_m2": 0.6, "at_the_fault_r2SCAN": {"on_the_coarser_mesh_mJ_per_m2": 23.4, "expansion_along_the_normal_ang": 0.019, "bonds_across_a_plane": {"As–In": {"count": 18.0, "mean_ang": 2.636}, "In–P": {"count": 18.0, "mean_ang": 2.57}}}, "before_the_slip_r2SCAN": {"a_ang": 6.007, "a_over_the_host's": 1.017, "bonds_in_the_cell": {"As–In": {"count": 144.0, "mean_ang": 2.634}, "In–P": {"count": 144.0, "mean_ang": 2.569}}, "mean_bader_charges_e": {"In": 0.91, "As": -0.86, "P": -0.97}, "cell_ang": [[12.743, -7.357, 0.0], [0.0, 14.715, 0.0], [0.0, 0.0, 20.809]], "atoms_ang": ["In 2.061 1.209 0.415", "In 4.296 4.917 0.390", "In 6.353 1.288 0.417", "In 8.464 4.916 0.388", "In 10.683 1.214 0.436", "In 0.044 12.291 0.468", "In 2.148 8.593 0.437", "In 4.188 -2.482 0.425", "In 6.374 8.524 0.374", "In 8.483 -2.458 0.497", "In 10.615 -6.192 0.476", "In 0.012 4.958 0.476", "As 2.080 1.218 3.054", "As 4.230 4.907 3.023", "As 6.378 1.225 3.045", "As 8.542 4.913 3.021", "P 10.664 1.214 3.003", "P 0.005 12.264 3.038", "P 2.109 8.588 3.011", "As 4.222 -2.468 3.059", "As 6.378 8.600 3.017", "P 8.525 -2.458 3.054", "P 10.630 -6.120 3.053", "P -0.027 4.916 3.040", "In 4.225 2.444 3.966", "In 6.384 6.128 3.898", "In 8.573 2.421 3.867", "In 10.687 6.172 3.912", "In 0.009 9.818 3.833", "In 2.072 -1.251 3.972", "In 4.197 9.768 3.939", "In 6.417 -1.268 3.895", "In 8.539 -4.885 3.908", "In 10.620 -1.207 3.848", "In -0.047 2.496 3.927", "In 2.060 6.160 3.854", "P 4.199 2.436 6.531", "As 6.385 6.148 6.514", "As 8.497 2.463 6.502", "P 10.668 6.169 6.485", "As 0.028 9.844 6.472", "P 2.105 -1.215 6.539", "P 4.244 9.826 6.512", "As 6.350 -1.239 6.529", "P 8.510 -4.909 6.480", "As 10.604 -1.254 6.483", "P 0.000 2.425 6.506", "As 2.115 6.110 6.490", "In 0.011 0.005 7.391", "In 2.095 3.629 7.402", "In 4.190 0.016 7.383", "In 6.301 3.656 7.352", "In 8.494 -0.002 7.429", "In 10.633 3.754 7.348", "In -0.018 7.367 7.369", "In 2.172 11.078 7.393", "In 4.234 7.408 7.351", "In 6.386 -3.742 7.361", "In 8.570 7.382 7.313", "In 10.631 -3.746 7.348", "P 0.045 0.006 9.972", "P 2.117 3.633 9.982", "P 4.223 -0.008 9.954", "As 6.334 3.651 9.984", "P 8.473 -0.012 9.989", "As 10.654 3.689 9.982", "As -0.020 7.361 9.996", "P 2.135 11.080 9.964", "As 4.233 7.361 9.977", "P 6.355 -3.663 9.932", "As 8.525 7.379 9.948", "As 10.631 -3.694 9.982", "In 2.142 1.209 10.855", "In 4.178 4.874 10.881", "In 6.345 1.153 10.810", "In 8.487 4.905 10.835", "In 10.551 1.207 10.881", "In 0.059 12.310 10.862", "In 2.113 8.664 10.814", "In 4.253 -2.440 10.774", "In 6.378 8.643 10.809", "In 8.448 -2.447 10.791", "In 10.693 -6.173 10.873", "In 0.056 4.876 10.870", "P 2.112 1.225 13.431", "P 4.197 4.883 13.454", "As 6.355 1.226 13.445", "As 8.513 4.903 13.467", "P 10.619 1.235 13.446", "P -0.003 12.293 13.439", "As 2.096 8.575 13.439", "As 4.223 -2.423 13.421", "As 6.378 8.576 13.435", "As 8.523 -2.451 13.426", "P 10.673 -6.152 13.434", "P 0.032 4.885 13.439", "In 4.192 2.463 14.314", "In 6.308 6.084 14.291", "In 8.525 2.418 14.342", "In 10.665 6.164 14.336", "In -0.043 9.857 14.267", "In 2.067 -1.193 14.329", "In 4.232 9.823 14.317", "In 6.376 -1.237 14.358", "In 8.574 -4.947 14.273", "In 10.698 -1.202 14.255", "In 0.011 2.449 14.254", "In 2.112 6.092 14.337", "P 4.247 2.444 16.882", "As 6.363 6.107 16.929", "P 8.478 2.446 16.908", "P 10.636 6.120 16.911", "As -0.008 9.818 16.904", "P 2.105 -1.208 16.905", "As 4.230 9.828 16.945", "P 6.355 -1.191 16.912", "As 8.511 -4.918 16.902", "As 10.638 -1.205 16.895", "As 0.027 2.420 16.890", "P 2.132 6.124 16.912", "In -0.006 -0.056 17.811", "In 2.171 3.692 17.734", "In 4.219 0.011 17.703", "In 6.359 3.611 17.763", "In 8.464 0.024 17.745", "In 10.567 3.687 17.741", "In 0.055 7.339 17.825", "In 2.101 11.108 17.814", "In 4.208 7.337 17.817", "In 6.385 -3.613 17.751", "In 8.544 7.321 17.804", "In 10.644 -3.677 17.786", "P -0.025 -0.021 20.386", "As 2.128 3.693 20.363", "As 4.223 0.000 20.340", "P 6.376 3.692 20.336", "As 8.503 0.011 20.382", "As 10.639 3.695 20.372", "P 0.048 7.369 20.400", "P 2.097 11.028 20.387", "P 4.236 7.351 20.381", "As 6.360 -3.690 20.376", "P 8.509 7.342 20.374", "As 10.631 -3.695 20.418"]}, "run_times": ["r²SCAN relaxation of the perfect crystal, in the DFT code (2 atoms): 7 s on 8 vCPUs (AMD EPYC).", "r²SCAN relaxation and single point of the perfect alloy, in the DFT code, 3 runs (144 atoms): 565 to 739 s each on 16 vCPUs (AMD EPYC, Intel Xeon).", "r²SCAN relaxation and single point of the alloy, slipped on one plane, in the DFT code, 54 runs (144 atoms): 405 to 1,807 s each on 16 vCPUs (AMD EPYC, Intel Xeon).", "HSE06 single points on r²SCAN's structures, in the DFT code (144 atoms): 14,071 s on 32 vCPUs (AMD EPYC 9755).", "PBEsol search for the perfect crystal's volume, in the DFT code (2 atoms): 4 s on 8 vCPUs (AMD EPYC).", "PBEsol single points on r²SCAN's structures, in the DFT code, 19 runs (144 atoms): 131 to 448 s each on 16 vCPUs (AMD EPYC, AMD EPYC 9755, Intel Xeon, Intel Xeon 6975P-C)."]}